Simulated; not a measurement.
{"formula": "CuSbS2", "space_group": "Pnma", "property": "relaxed structure and ground state", "method": {"name": "PBEsol", "program": "VASP 6.6.1", "in_general": "The crystal is relaxed with density functional theory in VASP, a plane-wave PAW code, using PBEsol, a GGA functional, with spin. DFT starts from a learned potential's guess (PET-MAD or PET-OMat) where that lies near the starting structure, and from the starting structure too where the guess goes far. A few collinear magnetic orders are tried wherever a moment survives, and the relaxation keeps the starting symmetry unless such an order lowers it. All this is at 0 K, for perfectly ordered crystals, without zero-point energy, spin–orbit coupling, a Hubbard U or long-range dispersion forces. VASP gives the energies, forces and stresses, and our own optimiser moves the atoms and the cell, with the stress corrected for the finite cutoff."}, "values": {"volume_Å3_per_atom": 20.04, "density_g_per_cm3": 5.17, "formation_energy_eV_per_atom": -0.284, "band_gap_eV": 0.63, "least_direct_gap_eV": 0.91, "magnetic_order": "none"}, "structure": {"cell": {"a": 6.015, "b": 3.767, "c": 14.151}, "sites": [["Cu", "4c", 0.2473, 0.25, 0.1717], ["Sb", "4c", 0.2776, 0.25, 0.9408], ["S", "4c", 0.1224, 0.25, 0.3225], ["S", "4c", 0.3751, 0.25, 0.5962]], "relaxed_in": "PBEsol", "starting_structure": "a measured one from the Crystallography Open Database", "before_relaxation": {"space_group": "Pnma", "cell": {"a": 6.016, "b": 3.797, "c": 14.499}, "sites": [["Cu", "4c", 0.2463, 0.25, 0.1721], ["Sb", "4c", 0.2755, 0.25, 0.9364], ["S", "4c", 0.131, 0.25, 0.3213], ["S", "4c", 0.376, 0.25, 0.596]]}}, "measured": ["Measured at an unlisted temperature: a = 6.016 Å, b = 3.797 Å and c = 14.499 Å (Razmara et al., Mineralogical Magazine, 1997; COD 9009503). The relaxed volume is 3.2% smaller. In the measured cell, the relaxed fractional coordinates put every atom within 0.07 Å of its measured place."], "notes_on_the_results": {"notes": ["Relaxed CuSbS₂: space group Pnma, 16 atoms in the primitive cell, 20.04 Å³ per atom, 5.17 g/cm³", "Neighbours: Cu has 4 S (2 at 2.26 and 2 at 2.29 Å) [CuS₄ tetrahedron]. Sb has 5 S (1 at 2.48, 2 at 2.59 and 2 at 3.04 Å) [1 more S at 3.63 Å]. S1 has 2 Cu at 2.26 Å (111° apart) and 2 Sb at 2.59 Å. S2 has 2 Cu at 2.29 Å and 3 Sb (1 at 2.48 and 2 at 3.04 Å). The shortest Cu–Sb distance is 3.27 Å, Sb–Sb 3.68 Å and Cu–Cu 3.74 Å.", "The strongest bonds, judged by their lengths, form layers, but the longer bonds between those, of which the shortest is Sb–S at 3.04 Å, add up to enough for the network to count as three-dimensional. They wouldn't if all were about 0.1 Å longer, so calling it three-dimensional says little about how firmly the layers hold.", "Formation energy: −0.284 eV per atom, from fcc Cu (space group Fm-3m), rhombohedral Sb (space group R-3m) and orthorhombic S₈ (space group Fddd).", "Magnetism: no moments survive from a start with parallel spins.", "Band gap (PBEsol): 0.63 eV, indirect, from Γ to a point near k = (0.49, 0.47, 0.48). The least direct gap is 0.91 eV, at a point near k = (0.14, 0, 0). Here k is in the reciprocal axes of the conventional cell."]}, "run_times": {"this_calculation": ["VASP, PBEsol single point, 2 runs (16 atoms): 46 s (16 k-points, spin-polarised, light settings) and 1.7 min (96 k-points) on 32 vCPUs (AMD EPYC).", "The learned potential PET-OMat, finite-difference Hessian to precondition DFT's relaxation, 2 runs (16 atoms): 8 to 13 s each on 4 vCPUs (AMD EPYC).", "VASP, PBEsol relaxation, 2 runs (16 atoms): 3.1 min (72 k-points, 3 steps) and 3.7 min (30 k-points, 5 steps) on 32 vCPUs.", "VASP, PBEsol single point with band energies (16 atoms, 72 k-points, bands at 190 k-points): 6.3 min on 32 vCPUs (AMD EPYC).", "Together these used 8.3 vCPU-hours."]}}